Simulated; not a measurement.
{"formula": "Cr2GeTe6", "space_group": "P-31m", "property": "orbital make-up of the electronic states", "method": {"name": "r²SCAN+rVV10, with Löwdin's projections of the states", "program": "our DFT code", "known_error": "In our tests on 61 crystals, our DFT code and VASP agreed within 0.05 eV on a centre and 1 point on a share nine times in ten, but another choice of orbitals often changes a share by 10 to 60% of itself, and typically moves a centre by 0.1 eV, or by 0.3 for an early metal's d and 0.7 for a metal's p."}, "notes": ["Our DFT code projects the states on free atoms' orbitals, made orthogonal by Löwdin's method, and our own script averages over energy, so counts and shares are approximate.", "A shell's centre is the mean energy of the middle 80% of its filled states, over all its element's atoms, and its marks are the means around their 10% and 90% points. Its count includes its share of the bonds, so a formally empty shell has one too.", "Energies are from the Fermi level, and states are counted down to −17 eV. A shell may have gaps between its marks, so its centre is a mean and needn't be a level. Weight in a distant band can pull a mark far out, and the centre too.", "Densities of states are of both spins, and are converged to about 5%, except beside narrow peaks and in dips. Those at the Fermi level are averaged over about 0.1 eV, so beside a steep edge they take in its tail.", "The rest of the states lies in shells that aren't named, such as most elements' outer s, or in no orbital, as between the atoms. Most metals' empty p shells aren't projected on, so their neighbours' counts and shares take in part of that weight.", "These states are calculated without spin–orbit coupling, which would split Te 5p.", "The remaining notes are on the crystal's structure and ground state.", "r²SCAN+rVV10 can give a metal moments that are too large, or that the real one lacks, and can choose the wrong order."], "caution": "The crystal's structure or ground state is in some doubt; see the notes after the results.", "values": {"filled_shells": {"Cr 3d": {"electrons_per_atom": 4.9, "centre_eV": -1.99, "lower_mark_eV": -4.1, "upper_mark_eV": -0.9}, "Ge 4s": {"electrons_per_atom": 1.7, "centre_eV": -7.95, "lower_mark_eV": -12.3, "upper_mark_eV": -2.1}, "Ge 4p": {"electrons_per_atom": 2.4, "centre_eV": null, "lower_mark_eV": null, "upper_mark_eV": -0.9}, "Te 5s": {"electrons_per_atom": 1.8, "centre_eV": -11.11, "lower_mark_eV": -12.3, "upper_mark_eV": -7.3}, "Te 5p": {"electrons_per_atom": 4.2, "centre_eV": -2.72, "lower_mark_eV": -5.2, "upper_mark_eV": -0.7}}, "states_at_the_fermi_level_per_eV_per_atom": 0.47, "mean_states_per_eV_per_atom_in_ranges_from_the_fermi_level": {"−1.5 to 0 eV": 0.77, "−0.3 to 0 eV": 0.56, "0 to 0.3 eV": 0.39, "0 to 1.5 eV": 0.29}, "shares_at_the_fermi_level_percent": {"Te 5p": 78, "Cr 3d": 11, "Ge 4p": 4, "Ge 4s": 2, "Te 5s": 2, "the rest": 3}, "states_at_the_fermi_level_per_eV_per_atom_of_its_element": {"Cr 3d": 0.22, "Ge 4s": 0.1, "Ge 4p": 0.15, "Te 5s": 0.014, "Te 5p": 0.55}}, "structure": {"cell": {"a": 7.002, "c": 5.579}, "sites": [["Cr", "2c", "1/3", "2/3", 0], ["Ge", "1a", 0, 0, 0], ["Te", "6k", 0.3508, 0, 0.2643]], "relaxed_in": "r²SCAN+rVV10", "starting_structure": "a calculated one from the Alexandria database"}, "ground_state": {"method": "r²SCAN+rVV10", "program": "our DFT code", "energy_above_hull_meV_per_atom": 62, "magnetic_order": "antiferromagnetic"}, "notes_on_the_results": {"notes": ["Part of Ge 4p lies far down, among the s bands, which pull its lower mark down to −11.3 eV, and can pull its centre too, which comes out at −4.17 eV, so neither is given as a value.", "Within 1.5 eV of the Fermi level the density of states, per eV and atom and averaged over about 0.1 eV, is highest (1.20) at −1.40 eV. Within 1.5 eV of the Fermi level it is lowest (0.083) at +0.90 eV.", "The remaining notes are on the crystal's structure and ground state.", "The Cr ions lie on a symmetry axis and, by a rough count from the net moment, may have their d level partly filled. Uniform strains that split it led to no clearly lower state, but no run started from a Jahn–Teller distortion that alternates from ion to ion. So r²SCAN+rVV10 could have missed a gap that needs such a distortion, or an order of the orbitals or charges."]}, "run_times": {"this_property": ["Our DFT code, r²SCAN+rVV10 single point with density of states (18 atoms, 144 k-points, 726-point k-mesh for the density of states, spin-polarised): 81 s on 16 vCPUs (AMD EPYC)."]}}